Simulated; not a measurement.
{"material": "amorphous Si₅₉Ba₁₈P₁₆Ge₇ oxide", "family": "silicate glasses and oxynitrides", "design": {"base": "Si", "second": "Ba", "second_percent": 18, "third": "P", "third_percent": 16, "fourth": "Ge", "fourth_percent": 7, "nitrogen": 0}, "nominal_atomic_percent": {"Ba": 6.21, "Ge": 2.41, "O": 65.52, "P": 5.52, "Si": 20.34}, "method": "One cell of this glass, which learned potentials quenched from the melt and DFT then relaxed. One cell's values scatter about the glass's. Springs kept the hot anions from pairing. So fast a quench leaves more disorder than a real glass has, and the composition may really crystallise or unmix. VASP then calculated the cells in r²SCAN+rVV10 at one k-point, without spin. A cell counts as relaxed if no force is over 0.15 eV/Å. A learned potential proposes how the ions follow a strain or a field, and directions in which it slides are pinned. That can leave one cell's modulus a fifth too high. The moduli are Voigt's averages, an upper bound. Neighbours are counted within 1.32 times the cation's usual distance to its three nearest anions, and their means are over the cations. The mean bond length averages each kind of bond's median. The formation energy is from the elements' crystals and molecules, whose runs had their own cutoff and k-meshes, with no correction. The electrons' responses are plain r²SCAN's. The spectrum is of independent electrons on a finer mesh, with the empty bands raised by HSE06's shift. Tauc's line is fitted where α is 30,000 to 200,000 per cm, and no gap is given where it ends well below the cells' lowest transitions. The index is at 633 nm, from ε∞ in a finite field, with that spectrum's dispersion.", "check_against_measurements": {"summary": "Against measurements on dense films and bulk glasses of oxides and oxynitrides, this method's mean error, and its root-mean-square error in a change, were: density 1% low and 5% (45 cases); Young's modulus 18% low and 21% (29 cases); index 1% high and 3% (34 cases); dielectric constant κ 3% low and 37% (76 cases); Tauc gap 13% low and 23% (31 cases, and 1 with no value). Over amorphous materials of all sorts, they were 1% high and 2% for 50 bond lengths, and 1% high and 13% for 53 coordination numbers. No formation energy or thermal conductivity was compared.", "properties": {"density": {"bar": "met", "least_change_taken_as_resolved": "12%"}, "Young's modulus": {"bar": "missed, with an error in a change of 21% (23% among films), against a bar of 11% and 64% for predicting no change", "least_change_taken_as_resolved": "26%"}, "refractive index": {"bar": "missed, with an error in a change of 4.1% among films, against a bar of 3.5% and 19% for predicting no change", "least_change_taken_as_resolved": "7%"}, "dielectric constant κ": {"bar": "missed, with an error in a change of 37% (45% among films), against a bar of 15% and 90% for predicting no change", "least_change_taken_as_resolved": "45%"}, "Tauc gap": {"bar": "missed, with an error in a change of 23%, against a bar of 9% and 39% for predicting no change", "least_change_taken_as_resolved": "26%"}, "mean bond length": {"bar": "missed, with an error in a change of 2.7% among films, against a bar of 2% and 22% for predicting no change", "least_change_taken_as_resolved": "4%"}, "mean coordination number": {"bar": "missed, with an error in a change of 13% (15% among films), against a bar of 10% and 69% for predicting no change", "least_change_taken_as_resolved": "17%"}}}, "atoms_in_the_cell": {"Ba": 7, "Ge": 3, "O": 65, "P": 4, "Si": 21}, "density_g_per_cm3": 3.056, "youngs_modulus_gpa": 40.722, "mean_coordination": 4.743, "mean_bond_length_angstrom": 2.023, "formation_energy_ev_per_atom": -2.872, "static_dielectric_constant": 6.746, "refractive_index": 1.537, "tauc_gap_ev": 6.281, "bulk_modulus_gpa": 26.872, "shear_modulus_gpa": 16.322, "electronic_dielectric_constant": 2.331, "hse06_gap_between_levels_at_gamma_ev": 5.397, "failures": [], "structure_from_the_learned_potential": {"cubic_cell_side_angstrom": 11.717, "positions_angstrom": {"Ba": [[3.944, 1.331, 2.06], [7.844, 8.308, 11.037], [4.272, 8.49, 2.037], [11.085, 6.484, 6.565], [2.198, 4.019, 10.461], [10.597, 0.409, 0.862], [11.538, 3.661, 2.483]], "Ge": [[4.791, 5.073, 8.434], [10.012, 10.776, 9.029], [7.643, 5.159, 7.754]], "O": [[2.309, 10.33, 7.649], [6.703, 2.986, 0.769], [1.214, 9.498, 9.671], [9.228, 9.216, 1.084], [4.145, 11.042, 9.422], [8.583, 11.003, 10.222], [3.402, 0.924, 7.323], [0.896, 8.269, 7.442], [7.367, 5.568, 1.308], [8.209, 5.205, 6.103], [9.968, 0.123, 3.171], [0.33, 11.18, 4.597], [6.345, 6.035, 8.518], [0.615, 5.769, 4.363], [10.99, 7.19, 1.482], [9.519, 3.402, 4.675], [11.514, 10.515, 7.845], [7.457, 0.091, 5.664], [7.865, 0.803, 0.443], [0.301, 5.109, 8.436], [5.528, 4.942, 11.339], [2.452, 5.007, 2.934], [10.872, 0.402, 9.789], [0.635, 1.934, 11.279], [6.125, 10.989, 10.848], [5.076, 4.915, 2.551], [7.058, 1.563, 9.799], [1.088, 1.31, 2.658], [10.373, 9.203, 9.87], [4.43, 1.144, 11.171], [9.657, 10.26, 5.268], [0.441, 5.009, 0.437], [0.033, 9.508, 0.472], [10.209, 3.656, 9.633], [8.969, 2.54, 1.792], [10.624, 3.488, 6.933], [3.096, 4.658, 7.816], [5.012, 1.082, 5.163], [10.985, 9.307, 3.106], [5.168, 4.84, 6.583], [1.859, 0.466, 9.463], [9.013, 5.829, 8.68], [7.663, 3.456, 8.103], [0.549, 2.427, 8.653], [7.424, 4.827, 3.709], [2.489, 0.795, 4.796], [2.473, 7.431, 3.616], [2.931, 5.64, 5.307], [3.949, 10.53, 0.271], [0.386, 7.331, 10.808], [9.92, 6.018, 11.113], [7.095, 2.765, 5.346], [9.773, 1.106, 6.196], [5.399, 7.682, 11.48], [6.204, 7.262, 3.023], [5.207, 3.434, 9.08], [6.106, 1.507, 7.418], [3.982, 6.059, 9.742], [8.881, 10.853, 7.693], [3.327, 3.049, 5.664], [7.982, 4.428, 10.702], [0.131, 2.15, 4.946], [6.726, 1.377, 2.613], [3.305, 3.482, 1.09], [3.529, 6.111, 0.704]], "P": [[1.001, 9.593, 8.09], [7.607, 1.943, 1.557], [2.067, 6.067, 4.052], [4.569, 11.393, 10.922]], "Si": [[4.671, 6.318, 11.197], [6.505, 5.756, 2.727], [0.066, 8.898, 10.671], [11.307, 3.711, 8.401], [7.415, 0.282, 10.68], [2.949, 11.607, 8.464], [9.351, 4.952, 10.045], [3.554, 1.453, 5.798], [10.61, 10.661, 3.978], [3.644, 4.847, 1.786], [0.519, 1.301, 9.841], [10.651, 8.793, 1.604], [6.941, 4.481, 0.198], [8.954, 11.412, 6.167], [6.475, 1.36, 5.846], [0.959, 0.895, 4.189], [11.36, 6.323, 0.143], [10.437, 2.467, 5.687], [3.602, 4.517, 6.274], [8.008, 4.027, 4.95], [6.459, 2.506, 8.634]]}}, "structure_relaxed_by_dft": {"cubic_cell_side_angstrom": 11.68, "positions_angstrom": {"Ba": [[3.916, 1.307, 2.027], [7.777, 8.266, 10.89], [4.304, 8.513, 2.123], [11.037, 6.47, 6.537], [2.199, 4.019, 10.42], [10.537, 0.377, 0.861], [11.508, 3.601, 2.458]], "Ge": [[4.779, 5.081, 8.42], [9.985, 10.733, 8.992], [7.627, 5.152, 7.717]], "O": [[2.291, 10.344, 7.6], [6.669, 2.977, 0.748], [1.201, 9.465, 9.599], [9.141, 9.144, 1.03], [4.128, 10.968, 9.4], [8.594, 10.967, 10.219], [3.405, 0.974, 7.348], [0.919, 8.263, 7.355], [7.354, 5.555, 1.299], [8.194, 5.19, 6.064], [9.949, 0.196, 3.215], [0.346, 11.102, 4.585], [6.343, 6.037, 8.5], [0.573, 5.736, 4.325], [10.97, 7.171, 1.477], [9.49, 3.355, 4.658], [11.465, 10.485, 7.791], [7.429, 0.069, 5.62], [7.8, 0.772, 0.485], [0.308, 5.11, 8.428], [5.495, 4.967, 11.302], [2.44, 4.969, 2.943], [10.851, 0.392, 9.758], [0.606, 1.943, 11.282], [6.123, 10.92, 10.782], [5.06, 4.896, 2.536], [7.088, 1.563, 9.785], [1.123, 1.271, 2.658], [10.328, 9.121, 9.777], [4.47, 1.136, 11.102], [9.622, 10.216, 5.244], [0.451, 4.977, 0.44], [11.661, 9.488, 0.418], [10.175, 3.644, 9.601], [8.929, 2.537, 1.767], [10.612, 3.482, 6.907], [3.082, 4.62, 7.814], [4.994, 1.055, 5.164], [10.914, 9.327, 3.034], [5.14, 4.881, 6.561], [1.868, 0.471, 9.485], [9.005, 5.829, 8.636], [7.672, 3.445, 8.065], [0.563, 2.423, 8.641], [7.409, 4.777, 3.677], [2.481, 0.766, 4.831], [2.44, 7.391, 3.599], [2.855, 5.622, 5.314], [3.958, 10.519, 0.292], [0.411, 7.293, 10.766], [9.896, 6.009, 11.076], [7.056, 2.755, 5.346], [9.738, 1.09, 6.225], [5.363, 7.703, 11.482], [6.203, 7.229, 3.06], [5.226, 3.439, 9.052], [6.12, 1.476, 7.418], [3.965, 6.09, 9.707], [8.824, 10.788, 7.673], [3.335, 3.051, 5.637], [7.944, 4.436, 10.648], [0.137, 2.11, 4.945], [6.69, 1.417, 2.634], [3.284, 3.465, 1.076], [3.493, 6.11, 0.719]], "P": [[0.999, 9.575, 8.02], [7.563, 1.949, 1.558], [2.027, 6.034, 4.037], [4.581, 11.343, 10.88]], "Si": [[4.629, 6.343, 11.18], [6.492, 5.73, 2.722], [0.056, 8.848, 10.591], [11.284, 3.706, 8.379], [7.408, 0.269, 10.662], [2.942, 11.587, 8.459], [9.324, 4.949, 10.005], [3.547, 1.457, 5.806], [10.571, 10.64, 3.964], [3.621, 4.831, 1.783], [0.522, 1.306, 9.839], [10.575, 8.76, 1.554], [6.905, 4.479, 0.186], [8.918, 11.361, 6.152], [6.457, 1.341, 5.837], [0.969, 0.864, 4.192], [11.338, 6.296, 0.144], [10.407, 2.441, 5.681], [3.577, 4.52, 6.264], [7.987, 3.996, 4.926], [6.474, 2.497, 8.619]]}}, "run_times": ["melt and quench on the learned potential PET-MAD-S 1.6 (with VASP's single points, to correct its pressure), 6 runs (99 to 102 atoms): 7,297 to 10,544 s each on 4 vCPUs (AMD EPYC).", "r²SCAN+rVV10 relaxation in VASP, 6 runs (99 to 102 atoms): 798 to 2,152 s each on 16 vCPUs (AMD EPYC, Intel Xeon).", "r²SCAN response to a field in VASP, 4 runs (99 to 100 atoms): 989 to 2,511 s each on 16 vCPUs (AMD EPYC, Intel Xeon).", "r²SCAN+rVV10 force constants in VASP, 4 runs (99 to 100 atoms): 1,245 to 1,668 s each on 16 vCPUs (AMD EPYC, Intel Xeon).", "r²SCAN+rVV10 elastic constants in VASP, 4 runs (99 to 102 atoms): 2,203 to 3,481 s each on 16 vCPUs (AMD EPYC).", "HSE06 levels in VASP, 4 runs (99 to 100 atoms): 192 to 251 s each on 16 vCPUs (AMD EPYC).", "r²SCAN optical spectrum in VASP, 4 runs (99 to 100 atoms): 532 to 972 s each on 16 vCPUs (AMD EPYC, Intel Xeon).", "r²SCAN+rVV10 elastic constants in VASP, with no result, 2 runs: 2,038 to 2,642 s each on 16 vCPUs (AMD EPYC, Intel Xeon)."]}